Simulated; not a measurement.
{"formula": "Dy2Al3Ge4", "space_group": "Cmce", "property": "plasma frequency and Fermi velocity", "method": {"name": "r²SCAN", "program": "Our DFT code and BoltzTraP2 26.3.1", "known_error": "In our tests on 28 metals, its plasma frequencies missed the measured ones by 13% in the median and were mostly too high, most of all in the magnets Fe and FeSn, at 1.7 and 2.6 times the measured."}, "notes": ["BoltzTraP2 interpolated the bands from 1918 irreducible k-points. The sums over the Fermi surface are at 300 K, without spin–orbit coupling. The plasma frequency is Drude's, unscreened. All electrons are taken to have one mean free path λ, which isn't calculated. Correlations that make electrons heavier are left out.", "The remaining notes are on the crystal's structure and ground state.", "Dy is calculated as trivalent, with its 4f electrons held in the core, so their moment and levels are left out. Its PAW file is pslibrary's, regenerated with an added f projector that was set by agreement with VASP."], "values": {"plasma_frequency_eV": 3.61, "rms_fermi_velocity_1e5_m_per_s": 6.54, "resistivity_times_mean_free_path_1e-16_ohm_m2": 28.0, "lowest_plasma_frequency_eV": 1.82, "highest_plasma_frequency_eV": 5.13, "resistivity_times_mean_free_path_along_best_axis_1e-16_ohm_m2": 17.2, "resistivity_times_mean_free_path_along_worst_axis_1e-16_ohm_m2": 73.9}, "structure": {"cell": {"a": 6.012, "b": 14.626, "c": 7.819}, "sites": [["Dy", "8f", 0, 0.1144, 0.4191], ["Al", "4a", 0, 0, 0], ["Al", "8e", 0.25, 0.2845, 0.25], ["Ge", "8e", 0.25, 0.4556, 0.25], ["Ge", "8f", 0, 0.1866, 0.0547]], "relaxed_in": "r²SCAN", "starting_structure": "a calculated one from the Materials Project"}, "ground_state": {"method": "r²SCAN", "program": "our DFT code", "energy_above_hull_meV_per_atom": 55, "magnetic_order_without_4f_moments": "none"}, "notes_on_the_results": {"notes": ["The plasma frequency is 5.13 eV along a, 3.09 along c and 1.82 along b, with a root mean square of 3.61. On their own k-mesh, these sums have 0.22 states per eV and atom at the Fermi level.", "The resistivity times λ is 17.2 × 10⁻¹⁶ Ω m² along a, 28.1 along c and 73.9 along b, with a harmonic mean of 28.0."]}, "run_times": {"this_property": ["Our DFT code, r²SCAN single point with band energies, 10 runs (18 atoms, 160 k-points): from 17 s (bands at 51 k-points) to 79 s (bands at 959 k-points) on 16 vCPUs (AMD EPYC), summing to 6.7 min.", "BoltzTraP2, band interpolation and Boltzmann transport, 5 runs (18 atoms, 8 bands): from 6 s (51 irreducible k-points) to 27 s (1,918 irreducible k-points) on 4 vCPUs (AMD EPYC), summing to 52 s.", "Together these used 1.8 vCPU-hours."]}}